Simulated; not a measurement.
{"formula": "BaLa2O4", "space_group": "Pnma", "property": "dielectric response", "method": {"name": "r²SCAN perturbation theory, at 0 K", "program": "dft", "known_error": "In our tests against measurements, in r²SCAN, electronic permittivities of main-group and closed-shell compounds were typically 4% too high (65 crystals), and static ones from 20 to 40 were 16% off (20, mostly measured at room temperature)."}, "notes": ["The indices and the reflectance, at normal incidence, hold well below the gap and above the vibrations, and the polarisability is by Clausius and Mossotti's relation. A single permittivity is a mean over directions, and the single index and the reflectance follow from the mean electronic permittivity. The principal indices are listed lowest first, and the birefringence is their spread.", "Tensors have x along a and y in the plane of a and b, and a Born tensor is that of the atom at its site's listed position, with a row for each direction of the field. An element's sites are numbered in the structure's order.", "The listed frequencies are harmonic, at Γ and transverse, with each degenerate set given once. Stability away from Γ wasn't calculated.", "The remaining notes are on the crystal's structure and ground state.", "The gap in r²SCAN is typically 20 to 30% too narrow, by our tests."], "caution": "The crystal's structure or ground state is in some doubt; see the notes after the results.", "structure": {"cell": {"a": 10.715, "b": 3.703, "c": 12.652}, "sites": [["Ba", "4c", 0.2508, 0.25, 0.1456], ["La", "4c", 0.0733, 0.25, 0.8851], ["La", "4c", 0.0844, 0.25, 0.3886], ["O", "4c", 0.0685, 0.25, 0.5777], ["O", "4c", 0.2853, 0.25, 0.8219], ["O", "4c", 0.3726, 0.25, 0.5163], ["O", "4c", 0.4913, 0.25, 0.2837]], "relaxed_in": "r²SCAN", "starting_structure": "a calculated one from the Materials Project"}, "values": {"static_permittivity": 28.0, "electronic_permittivity": 4.22, "ionic_permittivity": 23.8, "refractive_index": 2.05, "principal_refractive_indices": [2.034, 2.055, 2.075], "birefringence": 0.041, "reflectance_below_the_gap": 0.119, "electronic_polarisability_Å3_per_formula_unit": 15.5, "static_permittivity_tensor": [[31.8, 0, 0], [0, 28.0, 0], [0, 0, 24.3]], "electronic_permittivity_tensor": [[4.14, 0, 0], [0, 4.3, 0], [0, 0, 4.22]], "born_charges_e": [{"site": "Ba", "mean": 2.65, "tensor": [[2.76, 0, 0.06], [0, 2.62, 0], [0, 0, 2.56]]}, {"site": "La1", "mean": 4.05, "tensor": [[3.84, 0, -0.21], [0, 4.49, 0], [-0.1, 0, 3.81]]}, {"site": "La2", "mean": 4.07, "tensor": [[3.67, 0, -0.22], [0, 4.18, 0], [-0.16, 0, 4.36]]}, {"site": "O1", "mean": -2.67, "tensor": [[-2.51, 0, 0.03], [0, -2.84, 0], [0.13, 0, -2.65]]}, {"site": "O2", "mean": -2.73, "tensor": [[-3.12, 0, -0.07], [0, -2.87, 0], [-0.1, 0, -2.19]]}, {"site": "O3", "mean": -2.63, "tensor": [[-2.47, 0, 0.05], [0, -2.75, 0], [0.01, 0, -2.66]]}, {"site": "O4", "mean": -2.75, "tensor": [[-2.16, 0, 0.56], [0, -2.84, 0], [0.65, 0, -3.24]]}], "infrared_active_frequencies_cm-1": [53, 54, 61, 75, 85, 90, 105, 111, 121, 124, 146, 149, 159, 177, 194, 211, 213, 220, 226, 227, 263, 274, 280, 326, 337, 342, 406, 406, 478, 479, 520, 530], "permittivity_that_each_adds": [2.63, 0.5, 0.15, 0.0, 0.05, 0.03, 1.96, 1.42, 0.49, 0.45, 0.01, 0.15, 0.01, 0.03, 6.94, 2.12, 0.05, 2.8, 1.43, 1.45, 0.06, 0.01, 0.01, 0.34, 0.41, 0.28, 0.01, 0.0, 0.01, 0.0, 0.0, 0.02], "other_optical_frequencies_cm-1": [44, 44, 52, 55, 63, 71, 73, 76, 77, 80, 93, 93, 93, 101, 111, 124, 135, 143, 150, 165, 165, 181, 196, 202, 209, 219, 223, 228, 231, 234, 234, 251, 257, 268, 284, 287, 300, 300, 321, 335, 342, 342, 343, 344, 399, 414, 482, 533, 538], "highest_polar_longitudinal_frequency_cm-1": 549}, "ground_state": {"method": "r²SCAN", "program": "dft", "energy_above_hull_meV_per_atom": 0, "magnetic_order": "none"}, "notes_on_the_results": {"notes": ["Of the 23.8 that the ions add to the mean permittivity, 6.94 comes from the vibration at 194 cm⁻¹ (kinetic energy 87% O and 13% La), 2.80 from that at 220 cm⁻¹ (76% O and 22% La) and 2.63 from that at 53 cm⁻¹ (63% La and 31% O). The polar vibrations' mean frequency, weighted by what each adds and taken over inverse squares, is 113 cm⁻¹.", "The lowest optical vibration's kinetic energy is 62% Ba and 33% La, and the highest one's 95% O.", "The structure's symmetry forbids piezoelectricity.", "The remaining notes are on the crystal's structure and ground state.", "Learned potentials relaxed some other structures of this formula and put them higher, and DFT didn't calculate them, so one may still be lower."]}, "run_times": {"this_property": ["r²SCAN DFPT Γ-point phonons, permittivity and Born charges with their ground state (28 atoms, 20 k-points, 80-point k-mesh for the field's response in a reduced basis): 2.2 min on one H100 GPU."]}}